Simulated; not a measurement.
{"material": "amorphous Sc₀.₇Hf₀.₃O₁N₀.₄₃ on 4H-SiC", "family": "amorphous insulators on GaN and silicon carbide", "design": {"channel": "4H-SiC", "host": "Sc", "guest": "Hf", "share": 0.3, "nitrogen": 0.3}, "what": "one periodic stack of amorphous Sc₀.₇Hf₀.₃O₁N₀.₄₃ and 4H-SiC(0001), with two interfaces", "formula": "Hf12Sc28C120H24N20O48Si120", "method": "Quenched from the melt with the learned potential PET-MAD, and partly relaxed in r²SCAN with the channel's inner planes held. The barriers use this stack's line-up, HSE06 edges for the channel, and dielectric-dependent PBE0 edges for the vibrating glass. The channel is two mirrored halves, whose backs are capped with hydrogen and face each other across a gap.", "check_against_measurements": {"summary": "Barriers for holes were compared with 18 photoemission values from three groups, mostly of simple oxides on GaN. A change of insulator within one group's values was 0.63 eV off, against 1.03 eV for predicting no change, but among the metal oxides alone it was hardly better than predicting no change. Barriers for electrons failed the same check (1.6 eV off, no better than no change), and oxynitrides, the interface's own dipole and the other properties are unchecked.", "properties": {"barrier for holes": {"bar": "missed, with an error in a change of 0.63 eV, where 0.5 was allowed and predicting no change gives 1.03", "least_change_taken_as_resolved": "0.65 eV"}}, "failed": {"barrier for electrons": "an error in a change of 1.63 eV, against a bar of 0.50 and 1.60 for predicting no change"}}, "known_limit": "Against 12 measured cases on GaN and SiC, ten of this method's conduction edges were within about 0.8 eV, as often high as low. MgO's was about 3 eV too low, and that of an oxide of Al and Ti 1.5 eV too high. So a change in the barrier for electrons between insulators was no better than predicting none.", "caveats": ["By our own rule, a cell is partly crystallised if its cations' strongest Bragg peak is over half a perfect crystal's. Glassy ones have 0.15 to 0.4 of it, and some lie between.", "The hybrid's gaps of these glasses can miss those of real films by about 2 eV either way. Silica's is 9.9 eV against a measured 8.9 (Afanas'ev and Stesmans, 2000), and MgO's barriers on GaN are 2.3 eV for holes and 0.1 for electrons, against a measured 1.2 and 2.8 (Supardan and colleagues, 2019)."], "quench_ps": 13.8, "partly_crystallised": false, "strongest_bragg_peak_of_the_cations": 0.249, "barriers_ev": {"electrons": 0.558, "holes": 0.527}, "r2scan_gap_at_one_k_point_ev": 1.054, "largest_force_left_ev_angstrom": 0.096, "structure_from_learned_potential": {"lattice_angstrom": [[9.228, 5.328, 0.0], [-9.228, 5.328, 0.0], [0.0, 0.0, 43.82]], "sites_fractional": [["Si", 0.9987, 0.5024, 0.6263], ["Si", 0.1686, 0.8378, 0.627], ["Si", 0.0017, 0.0051, 0.6272], ["Si", 0.1662, 0.3368, 0.6261], ["Si", 0.3346, 0.6713, 0.625], ["Si", 0.3326, 0.1692, 0.6256], ["Si", 0.5002, 0.5025, 0.624], ["Si", 0.6691, 0.8379, 0.6251], ["Si", 0.4992, 0.0009, 0.6254], ["Si", 0.6646, 0.3352, 0.6261], ["Si", 0.8338, 0.6695, 0.625], ["Si", 0.8348, 0.171, 0.6264], ["C", 0.1674, 0.6704, 0.6114], ["C", 0.334, 0.0025, 0.611], ["C", 0.1664, 0.1699, 0.6111], ["C", 0.3336, 0.5034, 0.6109], ["C", 0.5014, 0.8356, 0.6106], ["C", 0.4987, 0.3353, 0.6107], ["C", 0.6675, 0.6697, 0.6108], ["C", 0.8353, 0.0039, 0.6111], ["C", 0.6663, 0.1684, 0.6114], ["C", 0.8322, 0.5026, 0.6108], ["C", 0.0011, 0.837, 0.6117], ["C", 0.0001, 0.3366, 0.611], ["Si", 0.166, 0.6668, 0.5684], ["Si", 0.3333, 0.0002, 0.5683], ["Si", 0.1661, 0.1669, 0.5684], ["Si", 0.333, 0.5003, 0.568], ["Si", 0.5003, 0.8338, 0.5679], ["Si", 0.4997, 0.3334, 0.568], ["Si", 0.667, 0.6672, 0.5678], ["Si", 0.8341, 0.001, 0.5683], ["Si", 0.6666, 0.1669, 0.5684], ["Si", 0.8338, 0.5003, 0.5681], ["Si", 0.0004, 0.8342, 0.5686], ["Si", 0.9998, 0.3341, 0.5683], ["C", 0.1667, 0.5, 0.5537], ["C", 0.3333, 0.8333, 0.5537], ["C", 0.1667, 1.0, 0.5537], ["C", 0.3333, 0.3333, 0.5537], ["C", 0.5, 0.6667, 0.5537], ["C", 0.5, 0.1667, 0.5537], ["C", 0.6667, 0.5, 0.5537], ["C", 0.8333, 0.8333, 0.5537], ["C", 0.6667, 1.0, 0.5537], ["C", 0.8333, 0.3333, 0.5537], ["C", 0.0, 0.6667, 0.5537], ["C", 0.0, 0.1667, 0.5537], ["Si", 0.1667, 0.5, 0.5105], ["Si", 0.3333, 0.8333, 0.5105], ["Si", 0.1667, 1.0, 0.5105], ["Si", 0.3333, 0.3333, 0.5105], ["Si", 0.5, 0.6667, 0.5105], ["Si", 0.5, 0.1667, 0.5105], ["Si", 0.6667, 0.5, 0.5105], ["Si", 0.8333, 0.8333, 0.5105], ["Si", 0.6667, 1.0, 0.5105], ["Si", 0.8333, 0.3333, 0.5105], ["Si", 0.0, 0.6667, 0.5105], ["Si", 0.0, 0.1667, 0.5105], ["C", 0.1667, 0.6667, 0.4961], ["C", 0.3333, 0.0, 0.4961], ["C", 0.1667, 0.1667, 0.4961], ["C", 0.3333, 0.5, 0.4961], ["C", 0.5, 0.8333, 0.4961], ["C", 0.5, 0.3333, 0.4961], ["C", 0.6667, 0.6667, 0.4961], ["C", 0.8333, 0.0, 0.4961], ["C", 0.6667, 0.1667, 0.4961], ["C", 0.8333, 0.5, 0.4961], ["C", 0.0, 0.8333, 0.4961], ["C", 0.0, 0.3333, 0.4961], ["Si", 0.1667, 0.6667, 0.453], ["Si", 0.3333, 0.0, 0.453], ["Si", 0.1667, 0.1667, 0.453], ["Si", 0.3333, 0.5, 0.453], ["Si", 0.5, 0.8333, 0.453], ["Si", 0.5, 0.3333, 0.453], ["Si", 0.6667, 0.6667, 0.453], ["Si", 0.8333, 0.0, 0.453], ["Si", 0.6667, 0.1667, 0.453], ["Si", 0.8333, 0.5, 0.453], ["Si", 0.0, 0.8333, 0.453], ["Si", 0.0, 0.3333, 0.453], ["C", 1.0, 0.5, 0.4388], ["C", 0.1667, 0.8333, 0.4388], ["C", 0.0, 0.0, 0.4388], ["C", 0.1667, 0.3333, 0.4388], ["C", 0.3333, 0.6667, 0.4388], ["C", 0.3333, 0.1667, 0.4388], ["C", 0.5, 0.5, 0.4388], ["C", 0.6667, 0.8333, 0.4388], ["C", 0.5, 1.0, 0.4388], ["C", 0.6667, 0.3333, 0.4388], ["C", 0.8333, 0.6667, 0.4388], ["C", 0.8333, 0.1667, 0.4388], ["Si", 1.0, 0.5, 0.3955], ["Si", 0.1667, 0.8333, 0.3955], ["Si", 0.0, 0.0, 0.3955], ["Si", 0.1667, 0.3333, 0.3955], ["Si", 0.3333, 0.6667, 0.3955], ["Si", 0.3333, 0.1667, 0.3955], ["Si", 0.5, 0.5, 0.3955], ["Si", 0.6667, 0.8333, 0.3955], ["Si", 0.5, 1.0, 0.3955], ["Si", 0.6667, 0.3333, 0.3955], ["Si", 0.8333, 0.6667, 0.3955], ["Si", 0.8333, 0.1667, 0.3955], ["C", 0.1667, 0.6667, 0.3812], ["C", 0.3333, 0.0, 0.3812], ["C", 0.1667, 0.1667, 0.3812], ["C", 0.3333, 0.5, 0.3812], ["C", 0.5, 0.8333, 0.3812], ["C", 0.5, 0.3333, 0.3812], ["C", 0.6667, 0.6667, 0.3812], ["C", 0.8333, 0.0, 0.3812], ["C", 0.6667, 0.1667, 0.3812], ["C", 0.8333, 0.5, 0.3812], ["C", 0.0, 0.8333, 0.3812], ["C", 0.0, 0.3333, 0.3812], ["H", 0.1667, 0.6667, 0.3567], ["H", 0.3333, 0.0, 0.3567], ["H", 0.1667, 0.1667, 0.3567], ["H", 0.3333, 0.5, 0.3567], ["H", 0.5, 0.8333, 0.3567], ["H", 0.5, 0.3333, 0.3567], ["H", 0.6667, 0.6667, 0.3567], ["H", 0.8333, 0.0, 0.3567], ["H", 0.6667, 0.1667, 0.3567], ["H", 0.8333, 0.5, 0.3567], ["H", 0.0, 0.8333, 0.3567], ["H", 0.0, 0.3333, 0.3567], ["Si", 0.9963, 0.499, 0.0012], ["Si", 0.1682, 0.8361, 0.9989], ["Si", 0.9968, 0.9937, 0.9963], ["Si", 0.1658, 0.332, 0.9984], ["Si", 0.3279, 0.6642, 0.9983], ["Si", 0.3341, 0.1651, 0.0007], ["Si", 0.5003, 0.5035, 0.0013], ["Si", 0.6635, 0.829, 0.9985], ["Si", 0.501, 0.998, 0.9976], ["Si", 0.6666, 0.3342, 0.0088], ["Si", 0.8299, 0.6651, 0.9986], ["Si", 0.835, 0.1626, 0.9987], ["C", 0.1643, 0.6671, 0.014], ["C", 0.3365, 0.0003, 0.0138], ["C", 0.1654, 0.1643, 0.0129], ["C", 0.3308, 0.4988, 0.014], ["C", 0.4983, 0.832, 0.0132], ["C", 0.4989, 0.334, 0.0151], ["C", 0.6663, 0.6671, 0.0147], ["C", 0.8316, 0.9961, 0.013], ["C", 0.6676, 0.1656, 0.013], ["C", 0.8319, 0.5006, 0.0155], ["C", 0.9994, 0.8313, 0.0134], ["C", 0.9987, 0.3309, 0.0138], ["Si", 0.1668, 0.6672, 0.0571], ["Si", 0.3334, 0.9991, 0.0571], ["Si", 0.1656, 0.1657, 0.0566], ["Si", 0.3325, 0.5002, 0.0571], ["Si", 0.4994, 0.8328, 0.0567], ["Si", 0.4991, 0.3336, 0.0587], ["Si", 0.667, 0.668, 0.0574], ["Si", 0.8335, 0.9989, 0.0566], ["Si", 0.6669, 0.1653, 0.0579], ["Si", 0.8339, 0.5013, 0.0587], ["Si", 0.9999, 0.8335, 0.0566], ["Si", 0.0004, 0.3325, 0.0571], ["C", 0.1667, 0.5, 0.0717], ["C", 0.3333, 0.8333, 0.0717], ["C", 0.1667, 1.0, 0.0717], ["C", 0.3333, 0.3333, 0.0717], ["C", 0.5, 0.6667, 0.0717], ["C", 0.5, 0.1667, 0.0717], ["C", 0.6667, 0.5, 0.0717], ["C", 0.8333, 0.8333, 0.0717], ["C", 0.6667, 1.0, 0.0717], ["C", 0.8333, 0.3333, 0.0717], ["C", 0.0, 0.6667, 0.0717], ["C", 0.0, 0.1667, 0.0717], ["Si", 0.1667, 0.5, 0.1149], ["Si", 0.3333, 0.8333, 0.1149], ["Si", 0.1667, 1.0, 0.1149], ["Si", 0.3333, 0.3333, 0.1149], ["Si", 0.5, 0.6667, 0.1149], ["Si", 0.5, 0.1667, 0.1149], ["Si", 0.6667, 0.5, 0.1149], ["Si", 0.8333, 0.8333, 0.1149], ["Si", 0.6667, 1.0, 0.1149], ["Si", 0.8333, 0.3333, 0.1149], ["Si", 0.0, 0.6667, 0.1149], ["Si", 0.0, 0.1667, 0.1149], ["C", 0.1667, 0.6667, 0.1293], ["C", 0.3333, 0.0, 0.1293], ["C", 0.1667, 0.1667, 0.1293], ["C", 0.3333, 0.5, 0.1293], ["C", 0.5, 0.8333, 0.1293], ["C", 0.5, 0.3333, 0.1293], ["C", 0.6667, 0.6667, 0.1293], ["C", 0.8333, 0.0, 0.1293], ["C", 0.6667, 0.1667, 0.1293], ["C", 0.8333, 0.5, 0.1293], ["C", 0.0, 0.8333, 0.1293], ["C", 0.0, 0.3333, 0.1293], ["Si", 0.1667, 0.6667, 0.1724], ["Si", 0.3333, 0.0, 0.1724], ["Si", 0.1667, 0.1667, 0.1724], ["Si", 0.3333, 0.5, 0.1724], ["Si", 0.5, 0.8333, 0.1724], ["Si", 0.5, 0.3333, 0.1724], ["Si", 0.6667, 0.6667, 0.1724], ["Si", 0.8333, 0.0, 0.1724], ["Si", 0.6667, 0.1667, 0.1724], ["Si", 0.8333, 0.5, 0.1724], ["Si", 0.0, 0.8333, 0.1724], ["Si", 0.0, 0.3333, 0.1724], ["C", 1.0, 0.5, 0.1866], ["C", 0.1667, 0.8333, 0.1866], ["C", 0.0, 0.0, 0.1866], ["C", 0.1667, 0.3333, 0.1866], ["C", 0.3333, 0.6667, 0.1866], ["C", 0.3333, 0.1667, 0.1866], ["C", 0.5, 0.5, 0.1866], ["C", 0.6667, 0.8333, 0.1866], ["C", 0.5, 1.0, 0.1866], ["C", 0.6667, 0.3333, 0.1866], ["C", 0.8333, 0.6667, 0.1866], ["C", 0.8333, 0.1667, 0.1866], ["Si", 1.0, 0.5, 0.2298], ["Si", 0.1667, 0.8333, 0.2298], ["Si", 0.0, 0.0, 0.2298], ["Si", 0.1667, 0.3333, 0.2298], ["Si", 0.3333, 0.6667, 0.2298], ["Si", 0.3333, 0.1667, 0.2298], ["Si", 0.5, 0.5, 0.2298], ["Si", 0.6667, 0.8333, 0.2298], ["Si", 0.5, 1.0, 0.2298], ["Si", 0.6667, 0.3333, 0.2298], ["Si", 0.8333, 0.6667, 0.2298], ["Si", 0.8333, 0.1667, 0.2298], ["C", 0.1667, 0.6667, 0.2442], ["C", 0.3333, 0.0, 0.2442], ["C", 0.1667, 0.1667, 0.2442], ["C", 0.3333, 0.5, 0.2442], ["C", 0.5, 0.8333, 0.2442], ["C", 0.5, 0.3333, 0.2442], ["C", 0.6667, 0.6667, 0.2442], ["C", 0.8333, 0.0, 0.2442], ["C", 0.6667, 0.1667, 0.2442], ["C", 0.8333, 0.5, 0.2442], ["C", 0.0, 0.8333, 0.2442], ["C", 0.0, 0.3333, 0.2442], ["H", 0.1667, 0.6667, 0.2686], ["H", 0.3333, 0.0, 0.2686], ["H", 0.1667, 0.1667, 0.2686], ["H", 0.3333, 0.5, 0.2686], ["H", 0.5, 0.8333, 0.2686], ["H", 0.5, 0.3333, 0.2686], ["H", 0.6667, 0.6667, 0.2686], ["H", 0.8333, 0.0, 0.2686], ["H", 0.6667, 0.1667, 0.2686], ["H", 0.8333, 0.5, 0.2686], ["H", 0.0, 0.8333, 0.2686], ["H", 0.0, 0.3333, 0.2686], ["O", 0.3586, 0.1794, 0.9632], ["O", 0.8239, 0.8154, 0.7775], ["Sc", 0.1965, 0.1729, 0.769], ["O", 0.1821, 0.8595, 0.9614], ["Sc", 0.8297, 0.644, 0.7502], ["N", 0.6461, 0.5145, 0.7814], ["Sc", 0.5807, 0.3479, 0.8782], ["O", 0.3034, 0.507, 0.7302], ["N", 0.4824, 0.3477, 0.7252], ["O", 0.4806, 0.9645, 0.8255], ["O", 0.7813, 0.4102, 0.8848], ["Sc", 0.9043, 0.0421, 0.8075], ["O", 0.1426, 0.1419, 0.722], ["N", 0.8832, 0.2103, 0.8284], ["Sc", 0.1566, 0.3597, 0.812], ["Sc", 0.2215, 0.6785, 0.8772], ["N", 0.664, 0.6678, 0.7232], ["Sc", 0.9186, 0.3347, 0.8673], ["O", 0.8286, 0.6722, 0.6629], ["Sc", 0.9859, 0.7948, 0.9366], ["O", 0.3429, 0.0051, 0.7186], ["N", 0.8288, 0.7455, 0.8986], ["Hf", 0.4707, 0.4996, 0.7538], ["O", 0.0251, 0.2177, 0.7751], ["O", 0.2091, 0.8005, 0.8053], ["O", 0.3247, 0.1621, 0.6624], ["Hf", 0.0166, 0.1879, 0.6924], ["O", 0.5177, 0.7018, 0.7803], ["N", 0.3328, 0.3693, 0.7876], ["Hf", 0.1153, 0.4803, 0.9365], ["O", 0.6786, 0.1686, 0.718], ["Hf", 0.7599, 0.8825, 0.8817], ["Sc", 0.3855, 0.7531, 0.8072], ["Hf", 0.0337, 0.6125, 0.8087], ["O", 0.1802, 0.5443, 0.7912], ["O", 0.9793, 0.4949, 0.9646], ["Sc", 0.1208, 0.5139, 0.745], ["N", 0.5126, 0.0024, 0.9578], ["Sc", 0.3409, 0.8328, 0.6955], ["O", 0.82, 0.9996, 0.7184], ["Sc", 0.7256, 0.1802, 0.9256], ["O", 0.5189, 0.8549, 0.7206], ["Sc", 0.3555, 0.0206, 0.9357], ["O", 0.5255, 0.1739, 0.906], ["O", 0.5604, 0.7288, 0.9018], ["Hf", 0.6273, 0.4741, 0.6933], ["O", 0.5721, 0.237, 0.8396], ["O", 0.4953, 0.9819, 0.6626], ["O", 0.3677, 0.8701, 0.903], ["Sc", 0.8143, 0.3312, 0.6899], ["Sc", 0.4805, 0.0231, 0.8709], ["Hf", 0.1922, 0.0208, 0.6929], ["N", 0.0058, 0.0115, 0.6664], ["O", 0.6829, 0.2415, 0.7743], ["Sc", 0.5028, 0.3431, 0.807], ["N", 0.8183, 0.6507, 0.9605], ["N", 0.9542, 0.3008, 0.912], ["O", 0.502, 0.4969, 0.9642], ["Sc", 0.6613, 0.004, 0.6891], ["O", 0.7507, 0.8622, 0.8369], ["O", 0.8311, 0.1514, 0.9614], ["Sc", 0.8308, 0.8342, 0.6912], ["O", 0.9588, 0.0537, 0.8858], ["O", 0.2907, 0.0359, 0.8618], ["N", 0.6627, 0.3452, 0.6641], ["Sc", 0.0089, 0.6743, 0.6903], ["O", 0.2456, 0.3438, 0.8538], ["Sc", 0.6732, 0.1434, 0.8127], ["O", 0.6442, 0.8082, 0.9605], ["N", 0.8399, 0.1752, 0.6652], ["O", 0.0663, 0.6802, 0.9066], ["Sc", 0.1579, 0.1283, 0.8644], ["Hf", 0.4757, 0.8084, 0.9352], ["Sc", 0.6601, 0.6386, 0.9329], ["O", 0.1644, 0.661, 0.7137], ["O", 0.5629, 0.5044, 0.8437], ["Hf", 0.6629, 0.8383, 0.7494], ["O", 0.6784, 0.8457, 0.6624], ["Hf", 0.0172, 0.1495, 0.9299], ["O", 0.9617, 0.5638, 0.7658], ["Sc", 0.8252, 0.1949, 0.7535], ["O", 0.2624, 0.5428, 0.9011], ["N", 0.1742, 0.8424, 0.6659], ["Sc", 0.5087, 0.1791, 0.7416], ["Sc", 0.3505, 0.3362, 0.9382], ["O", 0.8867, 0.6663, 0.8283], ["O", 0.5003, 0.509, 0.6618], ["N", 0.3754, 0.6727, 0.847], ["Sc", 0.2742, 0.0036, 0.8164], ["O", 0.4998, 0.4494, 0.9048], ["N", 0.1176, 0.074, 0.8153], ["Sc", 0.3333, 0.5105, 0.6856], ["O", 0.7232, 0.0118, 0.7793], ["O", 0.6722, 0.0249, 0.894], ["Hf", 0.7142, 0.6748, 0.8136], ["O", 0.2103, 0.1836, 0.9102], ["O", 0.3397, 0.676, 0.6626], ["Hf", 0.4084, 0.5349, 0.8709], ["O", 0.3804, 0.1406, 0.7812], ["N", 0.0415, 0.5406, 0.8512], ["O", 0.9868, 0.8163, 0.716], ["N", 0.9911, 0.9855, 0.9575], ["O", 0.8203, 0.511, 0.7126], ["N", 0.3138, 0.6569, 0.9594], ["Sc", 0.9089, 0.623, 0.8763], ["N", 0.1642, 0.3331, 0.9584], ["O", 0.9763, 0.3312, 0.721], ["N", 0.1667, 0.3434, 0.6649]]}, "structure_after_r2scan": {"lattice_angstrom": [[9.228, 5.328, 0.0], [-9.228, 5.328, 0.0], [0.0, 0.0, 43.82]], "sites_fractional": [["Si", 0.0004, 0.5008, 0.6169], ["Si", 0.1673, 0.8385, 0.6275], ["Si", 0.0011, 0.0047, 0.6273], ["Si", 0.167, 0.3346, 0.6266], ["Si", 0.3363, 0.6698, 0.6253], ["Si", 0.3323, 0.1678, 0.6259], ["Si", 0.5011, 0.5014, 0.6242], ["Si", 0.6679, 0.8374, 0.6251], ["Si", 0.4975, 0.9992, 0.6258], ["Si", 0.664, 0.3325, 0.6269], ["Si", 0.8343, 0.6711, 0.6253], ["Si", 0.8309, 0.1682, 0.6271], ["C", 0.1683, 0.6701, 0.6117], ["C", 0.3331, 0.0012, 0.6113], ["C", 0.1666, 0.1691, 0.6113], ["C", 0.3336, 0.502, 0.6113], ["C", 0.5002, 0.8346, 0.6108], ["C", 0.4996, 0.3343, 0.6112], ["C", 0.6677, 0.6691, 0.6111], ["C", 0.8345, 0.0037, 0.6114], ["C", 0.665, 0.1671, 0.6118], ["C", 0.8328, 0.5022, 0.6112], ["C", 0.0007, 0.8364, 0.6118], ["C", 0.9993, 0.3331, 0.6109], ["Si", 0.1675, 0.668, 0.5673], ["Si", 0.3331, 0.0004, 0.5684], ["Si", 0.1666, 0.1669, 0.5685], ["Si", 0.3336, 0.4999, 0.5682], ["Si", 0.5005, 0.8336, 0.568], ["Si", 0.4993, 0.3325, 0.5683], ["Si", 0.6671, 0.6677, 0.568], ["Si", 0.8335, 0.0007, 0.5685], ["Si", 0.6656, 0.1659, 0.5687], ["Si", 0.8327, 0.5002, 0.5672], ["Si", 0.0004, 0.8348, 0.5686], ["Si", 0.9996, 0.332, 0.5673], ["C", 0.1667, 0.5, 0.5537], ["C", 0.3333, 0.8333, 0.5537], ["C", 0.1667, 1.0, 0.5537], ["C", 0.3333, 0.3333, 0.5537], ["C", 0.5, 0.6667, 0.5537], ["C", 0.5, 0.1667, 0.5537], ["C", 0.6667, 0.5, 0.5537], ["C", 0.8333, 0.8333, 0.5537], ["C", 0.6667, 1.0, 0.5537], ["C", 0.8333, 0.3333, 0.5537], ["C", 0.0, 0.6667, 0.5537], ["C", 0.0, 0.1667, 0.5537], ["Si", 0.1667, 0.5, 0.5105], ["Si", 0.3333, 0.8333, 0.5105], ["Si", 0.1667, 1.0, 0.5105], ["Si", 0.3333, 0.3333, 0.5105], ["Si", 0.5, 0.6667, 0.5105], ["Si", 0.5, 0.1667, 0.5105], ["Si", 0.6667, 0.5, 0.5105], ["Si", 0.8333, 0.8333, 0.5105], ["Si", 0.6667, 1.0, 0.5105], ["Si", 0.8333, 0.3333, 0.5105], ["Si", 0.0, 0.6667, 0.5105], ["Si", 0.0, 0.1667, 0.5105], ["C", 0.1667, 0.6667, 0.4961], ["C", 0.3333, 0.0, 0.4961], ["C", 0.1667, 0.1667, 0.4961], ["C", 0.3333, 0.5, 0.4961], ["C", 0.5, 0.8333, 0.4961], ["C", 0.5, 0.3333, 0.4961], ["C", 0.6667, 0.6667, 0.4961], ["C", 0.8333, 0.0, 0.4961], ["C", 0.6667, 0.1667, 0.4961], ["C", 0.8333, 0.5, 0.4961], ["C", 0.0, 0.8333, 0.4961], ["C", 0.0, 0.3333, 0.4961], ["Si", 0.1667, 0.6667, 0.453], ["Si", 0.3333, 0.0, 0.453], ["Si", 0.1667, 0.1667, 0.453], ["Si", 0.3333, 0.5, 0.453], ["Si", 0.5, 0.8333, 0.453], ["Si", 0.5, 0.3333, 0.453], ["Si", 0.6667, 0.6667, 0.453], ["Si", 0.8333, 0.0, 0.453], ["Si", 0.6667, 0.1667, 0.453], ["Si", 0.8333, 0.5, 0.453], ["Si", 0.0, 0.8333, 0.453], ["Si", 0.0, 0.3333, 0.453], ["C", 1.0, 0.5, 0.4388], ["C", 0.1667, 0.8333, 0.4388], ["C", 0.0, 0.0, 0.4388], ["C", 0.1667, 0.3333, 0.4388], ["C", 0.3333, 0.6667, 0.4388], ["C", 0.3333, 0.1667, 0.4388], ["C", 0.5, 0.5, 0.4388], ["C", 0.6667, 0.8333, 0.4388], ["C", 0.5, 1.0, 0.4388], ["C", 0.6667, 0.3333, 0.4388], ["C", 0.8333, 0.6667, 0.4388], ["C", 0.8333, 0.1667, 0.4388], ["Si", 1.0, 0.5, 0.3955], ["Si", 0.1667, 0.8333, 0.3955], ["Si", 0.0, 0.0, 0.3955], ["Si", 0.1667, 0.3333, 0.3955], ["Si", 0.3333, 0.6667, 0.3955], ["Si", 0.3333, 0.1667, 0.3955], ["Si", 0.5, 0.5, 0.3955], ["Si", 0.6667, 0.8333, 0.3955], ["Si", 0.5, 1.0, 0.3955], ["Si", 0.6667, 0.3333, 0.3955], ["Si", 0.8333, 0.6667, 0.3955], ["Si", 0.8333, 0.1667, 0.3955], ["C", 0.1667, 0.6667, 0.3812], ["C", 0.3333, 0.0, 0.3812], ["C", 0.1667, 0.1667, 0.3812], ["C", 0.3333, 0.5, 0.3812], ["C", 0.5, 0.8333, 0.3812], ["C", 0.5, 0.3333, 0.3812], ["C", 0.6667, 0.6667, 0.3812], ["C", 0.8333, 0.0, 0.3812], ["C", 0.6667, 0.1667, 0.3812], ["C", 0.8333, 0.5, 0.3812], ["C", 0.0, 0.8333, 0.3812], ["C", 0.0, 0.3333, 0.3812], ["H", 0.1667, 0.6667, 0.3567], ["H", 0.3333, 0.0, 0.3567], ["H", 0.1667, 0.1667, 0.3567], ["H", 0.3333, 0.5, 0.3567], ["H", 0.5, 0.8333, 0.3567], ["H", 0.5, 0.3333, 0.3567], ["H", 0.6667, 0.6667, 0.3567], ["H", 0.8333, 0.0, 0.3567], ["H", 0.6667, 0.1667, 0.3567], ["H", 0.8333, 0.5, 0.3567], ["H", 0.0, 0.8333, 0.3567], ["H", 0.0, 0.3333, 0.3567], ["Si", 0.9972, 0.4971, 0.0015], ["Si", 0.1676, 0.8337, 0.9991], ["Si", 0.9958, 0.993, 0.9969], ["Si", 0.1656, 0.3314, 0.9977], ["Si", 0.3286, 0.663, 0.9974], ["Si", 0.3341, 0.1637, 0.0008], ["Si", 0.4999, 0.5008, 0.0015], ["Si", 0.6632, 0.8264, 0.9989], ["Si", 0.5014, 0.9963, 0.9979], ["Si", 0.6669, 0.3327, 0.0086], ["Si", 0.8297, 0.6626, 0.9992], ["Si", 0.8363, 0.1621, 0.9998], ["C", 0.1651, 0.666, 0.0139], ["C", 0.3359, 0.9985, 0.0139], ["C", 0.1654, 0.1636, 0.0128], ["C", 0.3311, 0.4978, 0.0137], ["C", 0.4984, 0.8302, 0.0133], ["C", 0.499, 0.332, 0.0154], ["C", 0.6659, 0.6648, 0.015], ["C", 0.8308, 0.9943, 0.0136], ["C", 0.6676, 0.1644, 0.0134], ["C", 0.8323, 0.4989, 0.0157], ["C", 0.9994, 0.8302, 0.0136], ["C", 0.9999, 0.3303, 0.0143], ["Si", 0.1671, 0.667, 0.0569], ["Si", 0.3331, 0.9987, 0.0571], ["Si", 0.1656, 0.1656, 0.0564], ["Si", 0.3324, 0.5001, 0.0568], ["Si", 0.499, 0.8322, 0.0565], ["Si", 0.4992, 0.3333, 0.0587], ["Si", 0.6668, 0.6674, 0.0575], ["Si", 0.8332, 0.9984, 0.0567], ["Si", 0.6668, 0.1655, 0.058], ["Si", 0.8337, 0.5008, 0.0587], ["Si", 0.9999, 0.8332, 0.0566], ["Si", 0.001, 0.3325, 0.0571], ["C", 0.1667, 0.5, 0.0717], ["C", 0.3333, 0.8333, 0.0717], ["C", 0.1667, 1.0, 0.0717], ["C", 0.3333, 0.3333, 0.0717], ["C", 0.5, 0.6667, 0.0717], ["C", 0.5, 0.1667, 0.0717], ["C", 0.6667, 0.5, 0.0717], ["C", 0.8333, 0.8333, 0.0717], ["C", 0.6667, 1.0, 0.0717], ["C", 0.8333, 0.3333, 0.0717], ["C", 0.0, 0.6667, 0.0717], ["C", 0.0, 0.1667, 0.0717], ["Si", 0.1667, 0.5, 0.1149], ["Si", 0.3333, 0.8333, 0.1149], ["Si", 0.1667, 1.0, 0.1149], ["Si", 0.3333, 0.3333, 0.1149], ["Si", 0.5, 0.6667, 0.1149], ["Si", 0.5, 0.1667, 0.1149], ["Si", 0.6667, 0.5, 0.1149], ["Si", 0.8333, 0.8333, 0.1149], ["Si", 0.6667, 1.0, 0.1149], ["Si", 0.8333, 0.3333, 0.1149], ["Si", 0.0, 0.6667, 0.1149], ["Si", 0.0, 0.1667, 0.1149], ["C", 0.1667, 0.6667, 0.1293], ["C", 0.3333, 0.0, 0.1293], ["C", 0.1667, 0.1667, 0.1293], ["C", 0.3333, 0.5, 0.1293], ["C", 0.5, 0.8333, 0.1293], ["C", 0.5, 0.3333, 0.1293], ["C", 0.6667, 0.6667, 0.1293], ["C", 0.8333, 0.0, 0.1293], ["C", 0.6667, 0.1667, 0.1293], ["C", 0.8333, 0.5, 0.1293], ["C", 0.0, 0.8333, 0.1293], ["C", 0.0, 0.3333, 0.1293], ["Si", 0.1667, 0.6667, 0.1724], ["Si", 0.3333, 0.0, 0.1724], ["Si", 0.1667, 0.1667, 0.1724], ["Si", 0.3333, 0.5, 0.1724], ["Si", 0.5, 0.8333, 0.1724], ["Si", 0.5, 0.3333, 0.1724], ["Si", 0.6667, 0.6667, 0.1724], ["Si", 0.8333, 0.0, 0.1724], ["Si", 0.6667, 0.1667, 0.1724], ["Si", 0.8333, 0.5, 0.1724], ["Si", 0.0, 0.8333, 0.1724], ["Si", 0.0, 0.3333, 0.1724], ["C", 1.0, 0.5, 0.1866], ["C", 0.1667, 0.8333, 0.1866], ["C", 0.0, 0.0, 0.1866], ["C", 0.1667, 0.3333, 0.1866], ["C", 0.3333, 0.6667, 0.1866], ["C", 0.3333, 0.1667, 0.1866], ["C", 0.5, 0.5, 0.1866], ["C", 0.6667, 0.8333, 0.1866], ["C", 0.5, 1.0, 0.1866], ["C", 0.6667, 0.3333, 0.1866], ["C", 0.8333, 0.6667, 0.1866], ["C", 0.8333, 0.1667, 0.1866], ["Si", 1.0, 0.5, 0.2298], ["Si", 0.1667, 0.8333, 0.2298], ["Si", 0.0, 0.0, 0.2298], ["Si", 0.1667, 0.3333, 0.2298], ["Si", 0.3333, 0.6667, 0.2298], ["Si", 0.3333, 0.1667, 0.2298], ["Si", 0.5, 0.5, 0.2298], ["Si", 0.6667, 0.8333, 0.2298], ["Si", 0.5, 1.0, 0.2298], ["Si", 0.6667, 0.3333, 0.2298], ["Si", 0.8333, 0.6667, 0.2298], ["Si", 0.8333, 0.1667, 0.2298], ["C", 0.1667, 0.6667, 0.2442], ["C", 0.3333, 0.0, 0.2442], ["C", 0.1667, 0.1667, 0.2442], ["C", 0.3333, 0.5, 0.2442], ["C", 0.5, 0.8333, 0.2442], ["C", 0.5, 0.3333, 0.2442], ["C", 0.6667, 0.6667, 0.2442], ["C", 0.8333, 0.0, 0.2442], ["C", 0.6667, 0.1667, 0.2442], ["C", 0.8333, 0.5, 0.2442], ["C", 0.0, 0.8333, 0.2442], ["C", 0.0, 0.3333, 0.2442], ["H", 0.1667, 0.6667, 0.2686], ["H", 0.3333, 0.0, 0.2686], ["H", 0.1667, 0.1667, 0.2686], ["H", 0.3333, 0.5, 0.2686], ["H", 0.5, 0.8333, 0.2686], ["H", 0.5, 0.3333, 0.2686], ["H", 0.6667, 0.6667, 0.2686], ["H", 0.8333, 0.0, 0.2686], ["H", 0.6667, 0.1667, 0.2686], ["H", 0.8333, 0.5, 0.2686], ["H", 0.0, 0.8333, 0.2686], ["H", 0.0, 0.3333, 0.2686], ["O", 0.3594, 0.1769, 0.9634], ["O", 0.821, 0.8238, 0.7778], ["Sc", 0.1838, 0.1785, 0.7711], ["O", 0.18, 0.8565, 0.9614], ["Sc", 0.8196, 0.6579, 0.7499], ["N", 0.6568, 0.5266, 0.7811], ["Sc", 0.5838, 0.3462, 0.877], ["O", 0.3051, 0.499, 0.729], ["N", 0.489, 0.3522, 0.7258], ["O", 0.4555, 0.9348, 0.8288], ["O", 0.7858, 0.4144, 0.8806], ["Sc", 0.8948, 0.0517, 0.8092], ["O", 0.1387, 0.1404, 0.7229], ["N", 0.8306, 0.1771, 0.8336], ["Sc", 0.2069, 0.4026, 0.8154], ["Sc", 0.2343, 0.6667, 0.874], ["N", 0.6679, 0.6719, 0.7232], ["Sc", 0.9141, 0.3281, 0.8673], ["O", 0.8309, 0.6697, 0.6632], ["Sc", 0.9845, 0.8005, 0.938], ["O", 0.3353, 0.9968, 0.7182], ["N", 0.8401, 0.743, 0.8991], ["Hf", 0.4753, 0.5066, 0.7541], ["O", 0.0279, 0.2431, 0.7802], ["O", 0.1915, 0.7889, 0.8003], ["O", 0.325, 0.1609, 0.6628], ["Hf", 0.0106, 0.1831, 0.6935], ["O", 0.5139, 0.707, 0.7773], ["N", 0.3461, 0.3733, 0.7884], ["Hf", 0.1133, 0.4923, 0.9338], ["O", 0.6771, 0.172, 0.7224], ["Hf", 0.7654, 0.8775, 0.8828], ["Sc", 0.3777, 0.744, 0.8041], ["Hf", 0.0273, 0.5921, 0.8068], ["O", 0.1988, 0.5581, 0.7883], ["O", 0.9818, 0.4926, 0.9651], ["Sc", 0.1262, 0.4997, 0.7449], ["N", 0.5147, 0.0021, 0.9584], ["Sc", 0.3361, 0.8268, 0.6959], ["O", 0.8178, 0.9921, 0.7162], ["Sc", 0.7218, 0.1685, 0.9279], ["O", 0.5178, 0.8575, 0.7208], ["Sc", 0.3574, 0.0179, 0.9365], ["O", 0.5259, 0.1659, 0.9051], ["O", 0.5622, 0.7138, 0.9008], ["Hf", 0.6303, 0.4761, 0.6936], ["O", 0.5313, 0.2109, 0.8404], ["O", 0.493, 0.9814, 0.6631], ["O", 0.3694, 0.8625, 0.9019], ["Sc", 0.8075, 0.3238, 0.6941], ["Sc", 0.4412, 0.0188, 0.8693], ["Hf", 0.1891, 0.0211, 0.6932], ["N", 0.0047, 0.0098, 0.6666], ["O", 0.6413, 0.241, 0.7797], ["Sc", 0.5154, 0.3307, 0.8032], ["N", 0.8197, 0.6483, 0.961], ["N", 0.9473, 0.2992, 0.9125], ["O", 0.5013, 0.4902, 0.9645], ["Sc", 0.6574, 0.0033, 0.6898], ["O", 0.7463, 0.8552, 0.8379], ["O", 0.8364, 0.1522, 0.9628], ["Sc", 0.8262, 0.8341, 0.6902], ["O", 0.9586, 0.0557, 0.8855], ["O", 0.2482, 0.9937, 0.8612], ["N", 0.6747, 0.3509, 0.6649], ["Sc", 0.0055, 0.6785, 0.693], ["O", 0.2638, 0.334, 0.8554], ["Sc", 0.6388, 0.114, 0.814], ["O", 0.6428, 0.8002, 0.9612], ["N", 0.8367, 0.1783, 0.6662], ["O", 0.0741, 0.6446, 0.9061], ["Sc", 0.151, 0.1197, 0.865], ["Hf", 0.4866, 0.8107, 0.9338], ["Sc", 0.6579, 0.628, 0.9337], ["O", 0.1565, 0.6542, 0.7153], ["O", 0.5807, 0.5037, 0.8443], ["Hf", 0.6699, 0.8553, 0.7501], ["O", 0.6738, 0.8448, 0.6625], ["Hf", 0.0118, 0.1494, 0.9307], ["O", 0.935, 0.4699, 0.7696], ["Sc", 0.8313, 0.2472, 0.7613], ["O", 0.2704, 0.5351, 0.8998], ["N", 0.1695, 0.8365, 0.6664], ["Sc", 0.4928, 0.1705, 0.7416], ["Sc", 0.3442, 0.3301, 0.938], ["O", 0.8994, 0.6661, 0.8279], ["O", 0.5019, 0.5068, 0.6621], ["N", 0.3612, 0.6265, 0.8407], ["Sc", 0.2417, 0.9857, 0.814], ["O", 0.5053, 0.4394, 0.9058], ["N", 0.1028, 0.07, 0.8157], ["Sc", 0.333, 0.5042, 0.6848], ["O", 0.7212, 0.0298, 0.7786], ["O", 0.6858, 0.9934, 0.9067], ["Hf", 0.7252, 0.6745, 0.8155], ["O", 0.2063, 0.17, 0.9113], ["O", 0.3362, 0.6719, 0.6629], ["Hf", 0.4223, 0.5283, 0.8711], ["O", 0.354, 0.1259, 0.7799], ["N", 0.0523, 0.5285, 0.8479], ["O", 0.9879, 0.8212, 0.7169], ["N", 0.987, 0.9834, 0.9582], ["O", 0.8241, 0.5138, 0.7145], ["N", 0.3177, 0.6599, 0.9585], ["Sc", 0.9224, 0.6243, 0.8758], ["N", 0.1624, 0.3321, 0.9577], ["O", 0.9708, 0.3207, 0.7219], ["N", 0.1606, 0.3398, 0.6653]]}, "definitions": "The barrier for holes is the channel's valence edge less the insulator's, and that for electrons is the insulator's conduction edge less the channel's. By our own rule, the glass's valence edge passes over one filled level for every 20 anions, which in oxides usually puts it 0.2 to 0.7 eV under the highest, and with nitrogen can put it further. Its conduction edge passes over up to as many empty levels that are spread over fewer than ten atoms.", "run_times": ["r²SCAN and HSE06 on the channel's crystal (8 atoms): 8 s on 16 vCPUs (Intel Xeon).", "melt, quench and vibrations of the glass with PET-MAD, 6 runs (107 atoms): 1,738 to 2,647 s each on 4 vCPUs (AMD EPYC).", "r²SCAN relaxation of the glass in the DFT code, 6 runs (107 atoms): 257 to 616 s each on 16 vCPUs (Intel Xeon).", "levels of the glass in the DFT code, once with HSE06 and twice with dielectric-dependent PBE0, 6 runs (107 atoms): 509 to 854 s each on 16 vCPUs (Intel Xeon).", "melt and quench of the insulator on the channel with PET-MAD, 10 runs (276 atoms): 766 to 2,178 s each on 16 vCPUs (AMD EPYC, Intel Xeon).", "r²SCAN relaxation of the stack in the DFT code, 10 runs (372 atoms): 337 to 952 s each on 16 vCPUs (Intel Xeon)."]}